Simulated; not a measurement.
{"formula": "MnGa2I6Cl2", "space_group": "C2/m", "property": "altermagnetism and spin splitting", "method": {"name": "r²SCAN+U+rVV10 (U = 1.7 eV on Mn)", "program": "dft", "known_error": "Its classing of a given order agreed with a second analysis for all 137 antiferromagnets in our tests, so it is as sure as the calculated order and structure."}, "notes": ["These values belong to the calculated collinear order, which may well not be the real one, and another order would have others.", "The values leave out spin–orbit coupling.", "The remaining notes are on the crystal's structure and ground state.", "In our tests on five chlorides and bromides, the gap in r²SCAN with a U was up to 1.5 eV too narrow.", "With spin–orbit coupling a gap in r²SCAN+U+rVV10 is usually too narrow, so it needn't be nearer the real one than the gap without.", "r²SCAN+U+rVV10 can choose the wrong magnetic order, or give one to a crystal that really has none."], "caution": "The crystal's structure or ground state is in some doubt; see the notes after the results.", "values": {"is_altermagnet": false, "largest_spin_moment_within_a_sphere_μB": 4.51}, "structure": {"cell": {"a": 12.976, "b": 9.809, "c": 6.333, "beta": 97.61}, "sites": [["Mn", "2a", 0, 0, 0], ["Ga", "4i", 0.1966, 0, 0.6339], ["I", "4i", 0.3894, 0, 0.7365], ["I", "8j", 0.1054, 0.2064, 0.7767], ["Cl", "4i", 0.1676, 0, 0.2766]], "relaxed_in": "r²SCAN+U+rVV10 (U = 1.7 eV on Mn)", "starting_structure": "a calculated one from the Open Quantum Materials Database"}, "ground_state": {"method": "r²SCAN+U+rVV10", "program": "dft", "energy_above_hull_meV_per_atom": 25, "magnetic_order": "antiferromagnetic", "kind_of_order_is_decided_in_this_method": false}, "notes_on_the_results": {"notes": ["In the calculated order, spins are opposed in all of the Mn–Mn pairs at 6.33 Å and in all at 8.13 Å. The real crystal's pattern can be another.", "It isn't an altermagnet, since a translation takes one spin's atoms to the other's, which makes the two spins' bands the same at every k-point. None of the orders that were searched is one.", "The remaining notes are on the crystal's structure and ground state.", "The magnetic order is undecided, since the lowest states are too close to rank with confidence.", "The ground state's band edges weren't searched for again with spin–orbit coupling, so its gap with that may be too wide."]}}